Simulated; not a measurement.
{"material": "monolayer GeS on WSi₂(110)", "family": "contacts to monolayer semiconductors", "design": {"channel": "GeS", "contact": "WSi2", "face": null}, "system": "monolayer GeS on WSi₂(110)", "channel": "GeS", "contact": "WSi₂", "contact_structure": "C11b", "contact_face": "(110)", "method": "One unstrained sheet on a slab of the contact, relaxed in r²SCAN+rVV10 by our DFT code, with 0.1 eV of Gaussian smearing, from a structure that the learned potential PET-MAD had chosen and relaxed. The free sheet's HSE06 band edges, with spin–orbit shifts from r²SCAN in VASP, are placed by the electrostatic potential at the sheet's innermost atoms. The values are the cells' weighted mean.", "check_against_measurements": {"summary": "Against published spectra of 18 monolayers on clean conductors (such as those of Bruix et al.), hole barriers were 0.20 eV off (root mean square, and 0.64 at worst), and the change from one channel to another 0.13 eV off, while three monolayer transistors' electron barriers (Xing et al. and Liu et al.) were 0.16 to 0.63 eV under the calculated ones. The change from one contact to another is much less sure: in those spectra it was 0.23 eV off, no better than predicting no change (0.20), and in devices, mostly of thicker flakes that were calculated as one sheet, it was 0.34 eV off against 0.42, a gain that rests on one laboratory's series, with only 5 of 14 large calculated changes measured at half their size or more. One more measured contact gave no result, as its relaxation didn't settle. A later comparison, with one spectrum each of MoSSe, WSSe, PtTe₂, phosphorene, arsenene and PbI₂ (such as that of Sakano et al.), was worse: their hole barriers were 0.38 eV off (0.73 for phosphorene), and a change of channel 0.41 eV, against 0.73 for predicting none. Beyond those, only the dichalcogenides of Mo and W, PtSe₂, InSe and GaSe were compared. The other properties, the metallic compounds and most of the other contacts weren't.", "properties": {"electron barrier": {"bar": "missed, with an error of 0.23 eV in a change of contact in spectra, against 0.20 for predicting no change, though it met the bar in devices and, over all the spectra, for a change of channel", "least_change_taken_as_resolved": "0.45 eV"}, "hole barrier": {"bar": "missed, with an error of 0.23 eV in a change of contact in spectra, against 0.20 for predicting no change, though it met the bar in devices and, over all the spectra, for a change of channel", "least_change_taken_as_resolved": "0.45 eV"}}, "failed": {"a barrier's change between two contacts, against spectra": "an error in a change of 0.23 eV, against a bar of 0.40 and 0.20 for predicting no change, though it beat that against devices"}}, "limits": "This is an ideal, clean and static contact to an undoped sheet, unlike a metal that is evaporated straight onto one. The free sheet's edges are moved rigidly, which leaves out the contact's screening of the gap and the mixing of their states. Barriers read from transistors can be far lower. Only pure Fe, Co and Ni have spin, and no charge density wave is looked for, though a contact's free top layer can relax into one. The sheet can shift one thin slab's work function by up to about 0.3 eV.", "caution": "Some of these results are doubtful; see the notes after them.", "definitions": "The electron barrier is the sheet's conduction edge less the Fermi level, and the hole barrier the Fermi level less its valence edge. The spacing is between the two facing planes of atoms. The work of separation parts the two without letting either relax.", "free_sheet": {"structure": "puckered", "lattice_A": [3.532, 4.607], "ionisation_energy_eV": 5.555, "electron_affinity_eV": 3.155}, "values": {"electron_barrier_eV": 0.899, "hole_barrier_eV": 1.501, "work_function_of_slab_underside_eV": 4.29, "vacuum_level_change_on_adding_sheet_eV": -0.084, "rigid_work_of_separation_J_per_m2": 1.55, "spacing_between_outer_planes_A": 2.478}, "cells": [{"contact_thickness": "4 planes", "contact_strains": [0.0195, 0.0161], "area_A2": 146.46, "weight": 0.5, "values": {"electron_barrier_eV": 0.923, "hole_barrier_eV": 1.477, "work_function_of_slab_underside_eV": 4.314, "vacuum_level_change_on_adding_sheet_eV": -0.082, "rigid_work_of_separation_J_per_m2": 1.522, "spacing_between_outer_planes_A": 2.479}, "largest_force_eV_per_A": 0.01, "structure_from_learned_potential": {"cell_A": [[0.0, 4.607, 0.0], [-31.792, 0.0, 0.0], [0.0, 0.0, 26.183]], "symbols": ["Ge", "Ge", "S", "S", "Ge", "Ge", "S", "S", "Ge", "Ge", "S", "S", "Ge", "Ge", "S", "S", "Ge", "Ge", "S", "S", "Ge", "Ge", "S", "S", "Ge", "Ge", "S", "S", "Ge", "Ge", "S", "S", "Ge", "Ge", "S", "S", "W", "W", "W", "W", "W", "W", "W", "W", "Si", "Si", "Si", "Si", "Si", "Si", "Si", "Si", "Si", "Si", "Si", "Si", "Si", "Si", "Si", "Si", "W", "W", "W", "W", "W", "W", "W", "W", "Si", "Si", "Si", "Si", "Si", "Si", "Si", "Si", "Si", "Si", "Si", "Si", "Si", "Si", "Si", "Si", "W", "W", "W", "W", "W", "W", "W", "W", "Si", "Si", "Si", "Si", "Si", "Si", "Si", "Si", "Si", "Si", "Si", "Si", "Si", "Si", "Si", "Si", "W", "W", "W", "W", "W", "W", "W", "W", "Si", "Si", "Si", "Si", "Si", "Si", "Si", "Si", "Si", "Si", "Si", "Si", "Si", "Si", "Si", "Si"], "positions_A": [[-56.695, 3.987, 16.059], [-55.434, 6.351, 19.183], [-57.152, 4.864, 18.336], [-55.164, 7.056, 16.925], [-53.612, 4.208, 16.406], [-51.872, 6.42, 18.974], [-53.596, 4.82, 18.925], [-51.84, 7.06, 16.352], [-50.16, 4.157, 16.462], [-48.303, 6.336, 19.094], [-50.142, 4.796, 18.89], [-48.535, 7.062, 16.832], [-46.918, 3.979, 16.059], [-44.867, 6.465, 18.687], [-46.578, 4.835, 18.305], [-44.743, 7.18, 16.178], [-42.998, 4.159, 16.278], [-41.344, 6.429, 19.122], [-43.16, 4.904, 18.819], [-41.401, 7.074, 16.79], [-39.667, 3.952, 16.252], [-37.931, 6.428, 19.108], [-39.642, 4.832, 18.56], [-37.928, 7.076, 16.777], [-36.316, 4.161, 16.261], [-34.383, 6.47, 18.67], [-36.094, 4.91, 18.804], [-34.588, 7.165, 16.211], [-32.314, 3.984, 16.069], [-30.796, 6.356, 19.013], [-32.591, 4.863, 18.291], [-30.589, 7.11, 16.773], [-28.934, 4.206, 16.367], [-27.08, 6.475, 18.662], [-28.87, 4.889, 18.759], [-27.12, 7.252, 16.194], [-0.03, -0.01, 13.713], [-3.884, 2.337, 13.74], [-7.934, -0.019, 13.757], [-11.99, 2.336, 13.742], [-15.838, -0.024, 13.719], [-19.887, 2.304, 13.773], [-23.905, -0.042, 13.744], [-27.781, 2.327, 13.739], [-29.15, 0.04, 13.827], [-1.257, 2.274, 13.718], [-5.264, 0.038, 13.808], [-9.246, 2.278, 13.806], [-13.225, 0.039, 13.687], [-17.195, 2.271, 13.778], [-21.183, 0.016, 13.78], [-25.136, 2.247, 13.72], [-26.547, 4.642, 13.694], [-30.474, 2.286, 13.786], [-2.641, 4.645, 13.693], [-6.635, 2.278, 13.801], [-10.607, 0.038, 13.808], [-14.622, 2.262, 13.707], [-18.543, 0.017, 13.835], [-22.559, 2.258, 13.764], [-31.792, 2.303, 11.506], [-3.974, 0.0, 11.506], [-7.948, 2.303, 11.506], [-11.922, 0.0, 11.506], [-15.896, 2.303, 11.506], [-19.87, 0.0, 11.506], [-23.844, 2.303, 11.506], [-27.818, 0.0, 11.506], [-29.132, 2.303, 11.534], [-1.313, 0.0, 11.534], [-5.287, 2.303, 11.534], [-9.261, 0.0, 11.534], [-13.236, 2.303, 11.534], [-17.21, 0.0, 11.534], [-21.184, 2.303, 11.534], [-25.158, 0.0, 11.534], [-26.505, 2.303, 11.534], [-30.479, 0.0, 11.534], [-2.661, 2.303, 11.534], [-6.635, 0.0, 11.534], [-10.609, 2.303, 11.534], [-14.583, 0.0, 11.534], [-18.557, 2.303, 11.534], [-22.531, 0.0, 11.534], [0.0, 0.0, 9.316], [-3.974, 2.303, 9.316], [-7.948, 0.0, 9.316], [-11.922, 2.303, 9.316], [-15.896, 0.0, 9.316], [-19.87, 2.303, 9.316], [-23.844, 0.0, 9.316], [-27.818, 2.303, 9.316], [-29.132, 4.607, 9.254], [-1.313, 2.303, 9.254], [-5.287, 0.0, 9.254], [-9.261, 2.303, 9.254], [-13.236, 0.0, 9.254], [-17.21, 2.303, 9.254], [-21.184, 0.0, 9.254], [-25.158, 2.303, 9.254], [-26.505, 0.0, 9.254], [-30.479, 2.303, 9.254], [-2.661, 0.0, 9.254], [-6.635, 2.303, 9.254], [-10.609, 0.0, 9.254], [-14.583, 2.303, 9.254], [-18.557, 0.0, 9.254], [-22.531, 2.303, 9.254], [0.0, 2.303, 7.134], [-3.974, 0.0, 7.134], [-7.948, 2.303, 7.134], [-11.922, 0.0, 7.134], [-15.896, 2.303, 7.134], [-19.87, 0.0, 7.134], [-23.844, 2.303, 7.134], [-27.818, 0.0, 7.134], [-29.132, 2.303, 7.0], [-1.313, 0.0, 7.0], [-5.287, 2.303, 7.0], [-9.261, 0.0, 7.0], [-13.236, 2.303, 7.0], [-17.21, 0.0, 7.0], [-21.184, 2.303, 7.0], [-25.158, 0.0, 7.0], [-26.505, 2.303, 7.0], [-30.479, 0.0, 7.0], [-2.661, 2.303, 7.0], [-6.635, 0.0, 7.0], [-10.609, 2.303, 7.0], [-14.583, 0.0, 7.0], [-18.557, 2.303, 7.0], [-22.531, 0.0, 7.0]]}, "structure_after_dft": {"cell_A": [[0.0, 4.607, 0.0], [-31.792, 0.0, 0.0], [0.0, 0.0, 26.183]], "symbols": ["Ge", "Ge", "S", "S", "Ge", "Ge", "S", "S", "Ge", "Ge", "S", "S", "Ge", "Ge", "S", "S", "Ge", "Ge", "S", "S", "Ge", "Ge", "S", "S", "Ge", "Ge", "S", "S", "Ge", "Ge", "S", "S", "Ge", "Ge", "S", "S", "W", "W", "W", "W", "W", "W", "W", "W", "Si", "Si", "Si", "Si", "Si", "Si", "Si", "Si", "Si", "Si", "Si", "Si", "Si", "Si", "Si", "Si", "W", "W", "W", "W", "W", "W", "W", "W", "Si", "Si", "Si", "Si", "Si", "Si", "Si", "Si", "Si", "Si", "Si", "Si", "Si", "Si", "Si", "Si", "W", "W", "W", "W", "W", "W", "W", "W", "Si", "Si", "Si", "Si", "Si", "Si", "Si", "Si", "Si", "Si", "Si", "Si", "Si", "Si", "Si", "Si", "W", "W", "W", "W", "W", "W", "W", "W", "Si", "Si", "Si", "Si", "Si", "Si", "Si", "Si", "Si", "Si", "Si", "Si", "Si", "Si", "Si", "Si"], "positions_A": [[-56.574, 4.062, 16.082], [-55.369, 6.353, 19.154], [-57.111, 4.873, 18.311], [-55.087, 7.073, 16.908], [-53.521, 4.219, 16.435], [-51.817, 6.443, 18.996], [-53.531, 4.831, 18.892], [-51.821, 7.073, 16.454], [-50.164, 4.146, 16.452], [-48.297, 6.349, 19.037], [-50.109, 4.807, 18.856], [-48.538, 7.06, 16.767], [-46.942, 4.028, 16.043], [-44.859, 6.478, 18.623], [-46.575, 4.835, 18.274], [-44.72, 7.243, 16.132], [-42.934, 4.146, 16.322], [-41.351, 6.384, 19.128], [-43.165, 4.875, 18.787], [-41.397, 7.001, 16.788], [-39.694, 3.93, 16.26], [-37.956, 6.379, 19.117], [-39.663, 4.768, 18.61], [-38.0, 6.987, 16.779], [-36.446, 4.116, 16.317], [-34.415, 6.481, 18.55], [-36.114, 4.878, 18.784], [-34.679, 7.214, 16.134], [-32.217, 4.057, 16.066], [-30.753, 6.375, 18.948], [-32.571, 4.862, 18.247], [-30.556, 7.096, 16.696], [-28.89, 4.174, 16.313], [-27.041, 6.523, 18.602], [-28.851, 4.921, 18.688], [-27.049, 7.316, 16.162], [-0.021, -0.007, 13.694], [-3.881, 2.32, 13.731], [-7.937, -0.062, 13.738], [-11.993, 2.316, 13.73], [-15.837, -0.024, 13.697], [-19.88, 2.335, 13.747], [-23.924, -0.039, 13.73], [-27.778, 2.321, 13.726], [-29.139, 0.048, 13.872], [-1.25, 2.267, 13.741], [-5.244, 0.03, 13.884], [-9.247, 2.245, 13.843], [-13.21, 0.04, 13.704], [-17.181, 2.271, 13.808], [-21.176, 0.038, 13.849], [-25.142, 2.248, 13.73], [-26.567, 4.649, 13.721], [-30.48, 2.284, 13.828], [-2.656, 4.651, 13.702], [-6.629, 2.243, 13.839], [-10.623, 0.024, 13.88], [-14.622, 2.26, 13.723], [-18.537, 0.04, 13.891], [-22.588, 2.252, 13.795], [-31.792, 2.303, 11.517], [-3.974, 0.0, 11.517], [-7.948, 2.303, 11.517], [-11.922, 0.0, 11.517], [-15.896, 2.303, 11.517], [-19.87, 0.0, 11.517], [-23.844, 2.303, 11.517], [-27.818, 0.0, 11.517], [-29.132, 2.303, 11.541], [-1.313, 0.0, 11.541], [-5.287, 2.303, 11.541], [-9.261, 0.0, 11.541], [-13.236, 2.303, 11.541], [-17.21, 0.0, 11.541], [-21.184, 2.303, 11.541], [-25.158, 0.0, 11.541], [-26.505, 2.303, 11.541], [-30.479, 0.0, 11.541], [-2.661, 2.303, 11.541], [-6.635, 0.0, 11.541], [-10.609, 2.303, 11.541], [-14.583, 0.0, 11.541], [-18.557, 2.303, 11.541], [-22.531, 0.0, 11.541], [0.0, 0.0, 9.292], [-3.974, 2.303, 9.292], [-7.948, 0.0, 9.292], [-11.922, 2.303, 9.292], [-15.896, 0.0, 9.292], [-19.87, 2.303, 9.292], [-23.844, 0.0, 9.292], [-27.818, 2.303, 9.292], [-29.132, 4.607, 9.264], [-1.313, 2.303, 9.264], [-5.287, 0.0, 9.264], [-9.261, 2.303, 9.264], [-13.236, 0.0, 9.264], [-17.21, 2.303, 9.264], [-21.184, 0.0, 9.264], [-25.158, 2.303, 9.264], [-26.505, 0.0, 9.264], [-30.479, 2.303, 9.264], [-2.661, 0.0, 9.264], [-6.635, 2.303, 9.264], [-10.609, 0.0, 9.264], [-14.583, 2.303, 9.264], [-18.557, 0.0, 9.264], [-22.531, 2.303, 9.264], [0.0, 2.303, 7.142], [-3.974, 0.0, 7.142], [-7.948, 2.303, 7.142], [-11.922, 0.0, 7.142], [-15.896, 2.303, 7.142], [-19.87, 0.0, 7.142], [-23.844, 2.303, 7.142], [-27.818, 0.0, 7.142], [-29.132, 2.303, 7.002], [-1.313, 0.0, 7.002], [-5.287, 2.303, 7.002], [-9.261, 0.0, 7.002], [-13.236, 2.303, 7.002], [-17.21, 0.0, 7.002], [-21.184, 2.303, 7.002], [-25.158, 0.0, 7.002], [-26.505, 2.303, 7.002], [-30.479, 0.0, 7.002], [-2.661, 2.303, 7.002], [-6.635, 0.0, 7.002], [-10.609, 2.303, 7.002], [-14.583, 0.0, 7.002], [-18.557, 2.303, 7.002], [-22.531, 0.0, 7.002]]}}, {"contact_thickness": "5 planes", "contact_strains": [0.0195, 0.0161], "area_A2": 146.46, "weight": 0.5, "values": {"electron_barrier_eV": 0.875, "hole_barrier_eV": 1.524, "work_function_of_slab_underside_eV": 4.265, "vacuum_level_change_on_adding_sheet_eV": -0.086, "rigid_work_of_separation_J_per_m2": 1.579, "spacing_between_outer_planes_A": 2.476}, "largest_force_eV_per_A": 0.005, "structure_from_learned_potential": {"cell_A": [[0.0, 4.607, 0.0], [-31.792, 0.0, 0.0], [0.0, 0.0, 28.439]], "symbols": ["Ge", "Ge", "S", "S", "Ge", "Ge", "S", "S", "Ge", "Ge", "S", "S", "Ge", "Ge", "S", "S", "Ge", "Ge", "S", "S", "Ge", "Ge", "S", "S", "Ge", "Ge", "S", "S", "Ge", "Ge", "S", "S", "Ge", "Ge", "S", "S", "W", "W", "W", "W", "W", "W", "W", "W", "Si", "Si", "Si", "Si", "Si", "Si", "Si", "Si", "Si", "Si", "Si", "Si", "Si", "Si", "Si", "Si", "W", "W", "W", "W", "W", "W", "W", "W", "Si", "Si", "Si", "Si", "Si", "Si", "Si", "Si", "Si", "Si", "Si", "Si", "Si", "Si", "Si", "Si", "W", "W", "W", "W", "W", "W", "W", "W", "Si", "Si", "Si", "Si", "Si", "Si", "Si", "Si", "Si", "Si", "Si", "Si", "Si", "Si", "Si", "Si", "W", "W", "W", "W", "W", "W", "W", "W", "Si", "Si", "Si", "Si", "Si", "Si", "Si", "Si", "Si", "Si", "Si", "Si", "Si", "Si", "Si", "Si", "W", "W", "W", "W", "W", "W", "W", "W", "Si", "Si", "Si", "Si", "Si", "Si", "Si", "Si", "Si", "Si", "Si", "Si", "Si", "Si", "Si", "Si"], "positions_A": [[-56.683, 3.992, 18.312], [-55.424, 6.351, 21.439], [-57.146, 4.869, 20.593], [-55.156, 7.056, 19.181], [-53.596, 4.199, 18.672], [-51.862, 6.416, 21.233], [-53.587, 4.815, 21.177], [-51.831, 7.055, 18.613], [-50.153, 4.154, 18.725], [-48.293, 6.338, 21.356], [-50.131, 4.794, 21.148], [-48.527, 7.064, 19.092], [-46.916, 3.984, 18.312], [-44.864, 6.469, 20.946], [-46.572, 4.839, 20.565], [-44.74, 7.183, 18.436], [-42.996, 4.163, 18.546], [-41.345, 6.432, 21.381], [-43.158, 4.904, 21.076], [-41.402, 7.077, 19.047], [-39.67, 3.959, 18.506], [-37.933, 6.431, 21.364], [-39.644, 4.837, 20.82], [-37.934, 7.077, 19.032], [-36.322, 4.159, 18.525], [-34.387, 6.477, 20.92], [-36.098, 4.911, 21.054], [-34.593, 7.165, 18.466], [-32.31, 3.993, 18.322], [-30.801, 6.361, 21.268], [-32.594, 4.87, 20.545], [-30.588, 7.116, 19.029], [-28.93, 4.208, 18.632], [-27.077, 6.476, 20.917], [-28.874, 4.891, 21.016], [-27.12, 7.253, 18.452], [-0.031, -0.009, 15.962], [-3.886, 2.336, 15.986], [-7.934, -0.018, 16.007], [-11.988, 2.336, 15.989], [-15.837, -0.024, 15.969], [-19.885, 2.303, 16.023], [-23.906, -0.04, 15.991], [-27.782, 2.327, 15.988], [-29.149, 0.04, 16.094], [-1.257, 2.273, 15.98], [-5.262, 0.038, 16.072], [-9.243, 2.279, 16.073], [-13.222, 0.04, 15.949], [-17.192, 2.27, 16.043], [-21.182, 0.015, 16.047], [-25.135, 2.246, 15.983], [-26.55, 4.643, 15.958], [-30.476, 2.287, 16.051], [-2.643, 4.644, 15.956], [-6.636, 2.278, 16.066], [-10.608, 0.039, 16.074], [-14.621, 2.262, 15.969], [-18.544, 0.016, 16.101], [-22.56, 2.258, 16.028], [-31.792, 2.303, 13.758], [-3.974, 0.0, 13.758], [-7.948, 2.303, 13.758], [-11.922, 0.0, 13.758], [-15.896, 2.303, 13.758], [-19.87, 0.0, 13.758], [-23.844, 2.303, 13.758], [-27.818, 0.0, 13.758], [-29.132, 2.303, 13.792], [-1.313, 0.0, 13.792], [-5.287, 2.303, 13.792], [-9.261, 0.0, 13.792], [-13.236, 2.303, 13.792], [-17.21, 0.0, 13.792], [-21.184, 2.303, 13.792], [-25.158, 0.0, 13.792], [-26.505, 2.303, 13.792], [-30.479, 0.0, 13.792], [-2.661, 2.303, 13.792], [-6.635, 0.0, 13.792], [-10.609, 2.303, 13.792], [-14.583, 0.0, 13.792], [-18.557, 2.303, 13.792], [-22.531, 0.0, 13.792], [0.0, 0.0, 11.541], [-3.974, 2.303, 11.541], [-7.948, 0.0, 11.541], [-11.922, 2.303, 11.541], [-15.896, 0.0, 11.541], [-19.87, 2.303, 11.541], [-23.844, 0.0, 11.541], [-27.818, 2.303, 11.541], [-29.132, 4.607, 11.524], [-1.313, 2.303, 11.524], [-5.287, 0.0, 11.524], [-9.261, 2.303, 11.524], [-13.236, 0.0, 11.524], [-17.21, 2.303, 11.524], [-21.184, 0.0, 11.524], [-25.158, 2.303, 11.524], [-26.505, 0.0, 11.524], [-30.479, 2.303, 11.524], [-2.661, 0.0, 11.524], [-6.635, 2.303, 11.524], [-10.609, 0.0, 11.524], [-14.583, 2.303, 11.524], [-18.557, 0.0, 11.524], [-22.531, 2.303, 11.524], [0.0, 2.303, 9.322], [-3.974, 0.0, 9.322], [-7.948, 2.303, 9.322], [-11.922, 0.0, 9.322], [-15.896, 2.303, 9.322], [-19.87, 0.0, 9.322], [-23.844, 2.303, 9.322], [-27.818, 0.0, 9.322], [-29.132, 2.303, 9.261], [-1.313, 0.0, 9.261], [-5.287, 2.303, 9.261], [-9.261, 0.0, 9.261], [-13.236, 2.303, 9.261], [-17.21, 0.0, 9.261], [-21.184, 2.303, 9.261], [-25.158, 0.0, 9.261], [-26.505, 2.303, 9.261], [-30.479, 0.0, 9.261], [-2.661, 2.303, 9.261], [-6.635, 0.0, 9.261], [-10.609, 2.303, 9.261], [-14.583, 0.0, 9.261], [-18.557, 2.303, 9.261], [-22.531, 0.0, 9.261], [0.0, 0.0, 7.142], [-3.974, 2.303, 7.142], [-7.948, 0.0, 7.142], [-11.922, 2.303, 7.142], [-15.896, 0.0, 7.142], [-19.87, 2.303, 7.142], [-23.844, 0.0, 7.142], [-27.818, 2.303, 7.142], [-29.132, 0.0, 7.0], [-1.313, 2.303, 7.0], [-5.287, 0.0, 7.0], [-9.261, 2.303, 7.0], [-13.236, 0.0, 7.0], [-17.21, 2.303, 7.0], [-21.184, 0.0, 7.0], [-25.158, 2.303, 7.0], [-26.505, 0.0, 7.0], [-30.479, 2.303, 7.0], [-2.661, 0.0, 7.0], [-6.635, 2.303, 7.0], [-10.609, 0.0, 7.0], [-14.583, 2.303, 7.0], [-18.557, 4.607, 7.0], [-22.531, 2.303, 7.0]]}, "structure_after_dft": {"cell_A": [[0.0, 4.607, 0.0], [-31.792, 0.0, 0.0], [0.0, 0.0, 28.439]], "symbols": ["Ge", "Ge", "S", "S", "Ge", "Ge", "S", "S", "Ge", "Ge", "S", "S", "Ge", "Ge", "S", "S", "Ge", "Ge", "S", "S", "Ge", "Ge", "S", "S", "Ge", "Ge", "S", "S", "Ge", "Ge", "S", "S", "Ge", "Ge", "S", "S", "W", "W", "W", "W", "W", "W", "W", "W", "Si", "Si", "Si", "Si", "Si", "Si", "Si", "Si", "Si", "Si", "Si", "Si", "Si", "Si", "Si", "Si", "W", "W", "W", "W", "W", "W", "W", "W", "Si", "Si", "Si", "Si", "Si", "Si", "Si", "Si", "Si", "Si", "Si", "Si", "Si", "Si", "Si", "Si", "W", "W", "W", "W", "W", "W", "W", "W", "Si", "Si", "Si", "Si", "Si", "Si", "Si", "Si", "Si", "Si", "Si", "Si", "Si", "Si", "Si", "Si", "W", "W", "W", "W", "W", "W", "W", "W", "Si", "Si", "Si", "Si", "Si", "Si", "Si", "Si", "Si", "Si", "Si", "Si", "Si", "Si", "Si", "Si", "W", "W", "W", "W", "W", "W", "W", "W", "Si", "Si", "Si", "Si", "Si", "Si", "Si", "Si", "Si", "Si", "Si", "Si", "Si", "Si", "Si", "Si"], "positions_A": [[-56.572, 4.059, 18.333], [-55.374, 6.349, 21.411], [-57.113, 4.871, 20.556], [-55.087, 7.08, 19.168], [-53.519, 4.218, 18.69], [-51.819, 6.444, 21.248], [-53.533, 4.831, 21.147], [-51.823, 7.069, 18.708], [-50.171, 4.145, 18.706], [-48.297, 6.346, 21.289], [-50.112, 4.808, 21.112], [-48.542, 7.066, 19.024], [-46.947, 4.027, 18.295], [-44.854, 6.478, 20.865], [-46.576, 4.832, 20.516], [-44.719, 7.233, 18.377], [-42.939, 4.138, 18.566], [-41.352, 6.38, 21.382], [-43.168, 4.875, 21.054], [-41.398, 7.002, 19.046], [-39.695, 3.925, 18.514], [-37.956, 6.373, 21.37], [-39.664, 4.762, 20.848], [-37.999, 6.987, 19.036], [-36.444, 4.109, 18.562], [-34.421, 6.477, 20.796], [-36.112, 4.877, 21.05], [-34.681, 7.204, 18.38], [-32.217, 4.052, 18.32], [-30.753, 6.369, 21.204], [-32.571, 4.856, 20.492], [-30.555, 7.1, 18.956], [-28.886, 4.168, 18.563], [-27.046, 6.522, 20.846], [-28.85, 4.919, 20.949], [-27.048, 7.308, 18.409], [-0.022, -0.007, 15.954], [-3.879, 2.32, 15.99], [-7.936, -0.066, 16.0], [-11.994, 2.318, 15.989], [-15.837, -0.021, 15.956], [-19.88, 2.337, 16.007], [-23.925, -0.038, 15.991], [-27.779, 2.321, 15.984], [-29.142, 0.047, 16.124], [-1.25, 2.267, 15.995], [-5.248, 0.029, 16.134], [-9.25, 2.244, 16.09], [-13.212, 0.041, 15.957], [-17.185, 2.274, 16.06], [-21.174, 0.038, 16.104], [-25.141, 2.249, 15.985], [-26.566, 4.649, 15.974], [-30.478, 2.283, 16.078], [-2.655, 4.65, 15.955], [-6.626, 2.241, 16.087], [-10.618, 0.025, 16.13], [-14.623, 2.262, 15.977], [-18.538, 0.043, 16.146], [-22.585, 2.257, 16.047], [-31.792, 2.303, 13.769], [-3.974, 0.0, 13.769], [-7.948, 2.303, 13.769], [-11.922, 0.0, 13.769], [-15.896, 2.303, 13.769], [-19.87, 0.0, 13.769], [-23.844, 2.303, 13.769], [-27.818, 0.0, 13.769], [-29.132, 2.303, 13.801], [-1.313, 0.0, 13.801], [-5.287, 2.303, 13.801], [-9.261, 0.0, 13.801], [-13.236, 2.303, 13.801], [-17.21, 0.0, 13.801], [-21.184, 2.303, 13.801], [-25.158, 0.0, 13.801], [-26.505, 2.303, 13.801], [-30.479, 0.0, 13.801], [-2.661, 2.303, 13.801], [-6.635, 0.0, 13.801], [-10.609, 2.303, 13.801], [-14.583, 0.0, 13.801], [-18.557, 2.303, 13.801], [-22.531, 0.0, 13.801], [0.0, 0.0, 11.535], [-3.974, 2.303, 11.535], [-7.948, 0.0, 11.535], [-11.922, 2.303, 11.535], [-15.896, 0.0, 11.535], [-19.87, 2.303, 11.535], [-23.844, 0.0, 11.535], [-27.818, 2.303, 11.535], [-29.132, 4.607, 11.532], [-1.313, 2.303, 11.532], [-5.287, 0.0, 11.532], [-9.261, 2.303, 11.532], [-13.236, 0.0, 11.532], [-17.21, 2.303, 11.532], [-21.184, 0.0, 11.532], [-25.158, 2.303, 11.532], [-26.505, 0.0, 11.532], [-30.479, 2.303, 11.532], [-2.661, 0.0, 11.532], [-6.635, 2.303, 11.532], [-10.609, 0.0, 11.532], [-14.583, 2.303, 11.532], [-18.557, 0.0, 11.532], [-22.531, 2.303, 11.532], [0.0, 2.303, 9.299], [-3.974, 0.0, 9.299], [-7.948, 2.303, 9.299], [-11.922, 0.0, 9.299], [-15.896, 2.303, 9.299], [-19.87, 0.0, 9.299], [-23.844, 2.303, 9.299], [-27.818, 0.0, 9.299], [-29.132, 2.303, 9.267], [-1.313, 0.0, 9.267], [-5.287, 2.303, 9.267], [-9.261, 0.0, 9.267], [-13.236, 2.303, 9.267], [-17.21, 0.0, 9.267], [-21.184, 2.303, 9.267], [-25.158, 0.0, 9.267], [-26.505, 2.303, 9.267], [-30.479, 0.0, 9.267], [-2.661, 2.303, 9.267], [-6.635, 0.0, 9.267], [-10.609, 2.303, 9.267], [-14.583, 0.0, 9.267], [-18.557, 2.303, 9.267], [-22.531, 0.0, 9.267], [0.0, 0.0, 7.15], [-3.974, 2.303, 7.15], [-7.948, 0.0, 7.15], [-11.922, 2.303, 7.15], [-15.896, 0.0, 7.15], [-19.87, 2.303, 7.15], [-23.844, 0.0, 7.15], [-27.818, 2.303, 7.15], [-29.132, 0.0, 7.009], [-1.313, 2.303, 7.009], [-5.287, 0.0, 7.009], [-9.261, 2.303, 7.009], [-13.236, 0.0, 7.009], [-17.21, 2.303, 7.009], [-21.184, 0.0, 7.009], [-25.158, 2.303, 7.009], [-26.505, 0.0, 7.009], [-30.479, 2.303, 7.009], [-2.661, 0.0, 7.009], [-6.635, 2.303, 7.009], [-10.609, 0.0, 7.009], [-14.583, 2.303, 7.009], [-18.557, 4.607, 7.009], [-22.531, 2.303, 7.009]]}}], "notes_on_the_results": {"notes": ["a bond in the sheet has changed by over 10%, so the barriers only say where the free sheet's edges would lie"]}, "run_times": ["starting structure from the learned potential PET-MAD, 2 runs (132 to 156 atoms): 111 to 113 s each on 16 vCPUs (AMD EPYC, Intel Xeon).", "r²SCAN+rVV10 relaxation in our DFT code, 2 runs (132 to 156 atoms): 1,997 to 2,153 s each on 60 vCPUs (Intel Xeon).", "r²SCAN+rVV10 single point in our DFT code, 2 runs (132 to 156 atoms): 220 to 277 s each on 60 vCPUs (AMD EPYC, Intel Xeon).", "r²SCAN+rVV10 single points on the whole and its two parts in our DFT code, 2 runs (132 to 156 atoms): 581 to 586 s each on 60 vCPUs (Intel Xeon)."]}